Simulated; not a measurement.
{"formula": "HgCdSe2", "space_group": "Pmn2_1", "property": "relaxed structure and formation energy", "method": {"name": "r²SCAN+rVV10", "program": "dft", "known_error": "On compounds with a large volume per atom in our tests, it missed measured formation enthalpies by 0.06 eV per atom and volumes by 1.7% on average. Its competing phases and elements may have used any of our builds. Put on one zero, their energies agreed within 0.13 meV per atom in nine of ten, but about one magnetic run in fifty ended in another state."}, "notes": ["A learned potential took the relaxation's first steps, and DFT finished it. No distortion of lower symmetry was looked for, except any that an order of spins or orbitals brings, so the crystal may be unstable against one.", "The hull is built from a list of measured and predicted phases of these elements, in the same method. Most of those were relaxed by a learned potential and then loosely by DFT, which in a few left the potential's cell as it was.", "A label such as Se1 counts that element's sites, in the structure's order.", "The formation energy is relative to solid Hg, hcp Cd and trigonal Se.", "With spin–orbit coupling a gap in r²SCAN+rVV10 is usually too narrow, so it needn't be nearer the real one than the gap without."], "caution": "Some of these results are doubtful; see the notes after them.", "structure": {"cell": {"a": 4.333, "b": 8.648, "c": 6.125}, "sites": [["Hg", "2a", 0, 0.1281, 0], ["Cd", "2a", 0, 0.6259, -0.0004], ["Se", "2a", 0, 0.3781, 0.2531], ["Se", "2a", 0, 0.8751, 0.2482]], "relaxed_in": "r²SCAN+rVV10", "before_relaxation": {"source": "a calculated one from the Alexandria database", "space_group": "Pmn2_1", "cell": {"a": 4.407, "b": 8.803, "c": 6.233}, "sites": [["Hg", "2a", 0, 0.1275, 0], ["Cd", "2a", 0, 0.6245, 0.0004], ["Se", "2a", 0, 0.3775, 0.2538], ["Se", "2a", 0, 0.8743, 0.2477]]}}, "values": {"formation_energy_eV_per_atom": -0.474, "energy_above_hull_meV_per_atom": 16, "cohesive_energy_eV_per_atom": 2.34, "band_gap_eV": 0.11, "gap_is_direct": true, "least_direct_gap_eV": 0.11, "density_g_per_cm3": 6.81, "volume_Å3_per_atom": 28.69, "magnetic_order": "none", "formation_energy_with_spin_orbit_eV_per_atom": -0.479, "band_gap_with_spin_orbit_eV": 0.0, "states_at_fermi_level_with_spin_orbit_per_eV_per_atom": 0.009, "dimensions_of_bonding": 3, "is_polar": true, "nearest_neighbours_Å": {"Cd–Se": 2.64, "Hg–Se": 2.66}, "neighbours": {"Hg": "4 Se at 2.66 Å [HgSe₄ tetrahedron]", "Cd": "4 Se (3 at 2.64 and 1 at 2.65 Å) [CdSe₄ tetrahedron]", "Se1": "3 Cd (2 at 2.64 and 1 at 2.65 Å) and 1 Hg at 2.66 Å", "Se2": "1 Cd at 2.64 Å and 3 Hg at 2.66 Å"}, "lowest_mixture_of_other_formulas": [{"formula": "CdSe", "space_group": "P6_3mc", "share_of_atoms": 0.5, "formation_energy_eV_per_atom": -0.726, "structure_is_from": "the Materials Project"}, {"formula": "HgSe", "space_group": "P3_221", "share_of_atoms": 0.5, "formation_energy_eV_per_atom": -0.254, "structure_is_from": "the Materials Project"}], "energy_above_that_mixture_meV_per_atom": 16}, "notes_on_the_results": {"notes": ["The values with spin–orbit coupling rest on a further run, with no atom moved. All the others leave it out. The states at the Fermi level that it has with the coupling are averaged over about 0.1 eV, and the mesh of k-points doesn't resolve so few.", "With a gap as narrow as this crystal's, r²SCAN+rVV10 can put the wrong valley lowest, as it does in Ge.", "Through its 4 Se, Hg shares corners with 6 Hg (Hg–Se–Hg 109 to 110°) and 6 Cd. Through its 4 Se, Cd shares corners with 6 Hg and 6 Cd (Cd–Se–Cd 110°).", "The HgSe in the mixture lies 24 meV per atom below its usual form, which is in space group F-43m (COD 9000047).", "Another structure of this formula, one from the Materials Project in space group R3m, lies 1 meV per atom below the crystal, which counts as a tie, and has nearly the same volume.", "No moments survive from a start with parallel spins.", "The band gap is direct, at Γ.", "With spin–orbit coupling any gap is at most 0.03 eV.", "In r²SCAN+rVV10, a gap as narrow as this crystal's is often half the real one, or less."]}, "run_times": {"relaxation_and_ground_state": ["The learned potential PET-MAD, first guess at the structure, which DFT may not use (8 atoms): 11 s on 4 vCPUs (Intel Xeon).", "r²SCAN+rVV10 single point, 6 runs (8 atoms): from 9 s (48 k-points, light settings) to 26 s (256 k-points) on 4 vCPUs (AMD EPYC), summing to 1.7 min.", "r²SCAN+rVV10 relaxation (8 atoms, 180 k-points, 5 steps): 16 s on 16 vCPUs (AMD EPYC).", "r²SCAN+rVV10 single point with band energies (8 atoms, 96 k-points, bands at 126 k-points): 15 s on 16 vCPUs (AMD EPYC).", "r²SCAN+rVV10 single point with band energies, 2 runs (8 atoms, 96 k-points, bands at 4 k-points): 18 to 19 s each on 4 vCPUs (AMD EPYC).", "r²SCAN+rVV10+SOC single point with band energies (8 atoms, 48 k-points, bands at 11 k-points): 16 s on 16 vCPUs (AMD EPYC).", "r²SCAN+rVV10+SOC single point with density of states (8 atoms, 108 k-points, 864-point k-mesh for the density of states): 2.4 min on 16 vCPUs (AMD EPYC).", "Together these used 61 vCPU-minutes."]}}